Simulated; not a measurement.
{"formula": "Li6AsS5At", "space_group": "P1", "property": "spin–orbit splittings at the band edges", "method": {"name": "r²SCAN with spin–orbit coupling", "program": "dft", "known_error": "In our tests on 11 semiconductors with no atom heavier than tellurium, r²SCAN's split-off energies were typically 5% under the measured ones (in Carrier and Wei, arXiv:cond-mat/0403409), while its gaps are usually too narrow, and its spin splittings have had only one test against measurement (Sakano et al., arXiv:1205.3005)."}, "notes": ["The bands, and so the gap, were made self-consistent with spin–orbit coupling, with no atom moved.", "The remaining notes are on the crystal's structure and ground state.", "Nearly all the compounds of At from which the hull is built are copies of like elements' compounds, so a missing competing phase is likelier than usual.", "Spin–orbit coupling, left out unless a result names it, is strong in At. In our r²SCAN tests it raised four astatides' formation energies by 0.2 eV per At atom, lowered KAtF₄'s by as much, and narrowed the astatides' gaps by up to 0.9 eV.", "The gap in r²SCAN is typically 20 to 30% too narrow, by our tests.", "With spin–orbit coupling a gap in r²SCAN is usually too narrow, so it needn't be nearer the real one than the gap without."], "structure": {"cell": {"a": 7.22, "b": 7.283, "c": 7.275, "alpha": 60.8, "beta": 60.71, "gamma": 60.24}, "sites": [["Li", "1a", 0, 0, 0], ["Li", "1a", 0.0046, 0.5397, 0.6105], ["Li", "1a", 0.4836, 0.5571, 0.6197], ["Li", "1a", 0.4902, 0.1467, 0.0083], ["Li", "1a", 0.6214, 0.5331, 0.0196], ["Li", "1a", 0.9863, 0.179, 0.4768], ["As", "1a", 0.5263, 0.0639, 0.5312], ["S", "1a", 0.3937, 0.9521, 0.4078], ["S", "1a", 0.408, 0.4273, 0.4147], ["S", "1a", 0.4062, 0.9387, 0.8929], ["S", "1a", 0.7721, 0.3179, 0.7842], ["S", "1a", 0.8921, 0.9425, 0.4037], ["At", "1a", 0.0354, 0.5556, 0.0194]], "relaxed_in": "r²SCAN", "starting_structure": "a guess, made by putting other elements into another crystal's structure, with its cell estimated from like compounds, by learned potentials and a fit to DFT's volumes"}, "values": {"r²SCAN_gap_without_the_coupling_eV": 1.6, "r²SCAN_gap_with_the_coupling_eV": 1.2, "valence_top_at": "Γ", "conduction_bottom_at": "Γ", "valence_spin_splitting_meV": 1, "valence_spin_splitting_coefficient_α_eV_Å": 0.07, "conduction_spin_splitting_meV": 0, "conduction_spin_splitting_coefficient_α_eV_Å": "under 0.05"}, "ground_state": {"method": "r²SCAN", "program": "dft", "energy_above_hull_meV_per_atom": 0, "magnetic_order": "none"}, "notes_on_the_results": {"notes": ["Without the coupling, the valence edge at Γ has three levels within 89 meV. With it, the second pair of levels there lies 46 meV lower than the first, and the third 796 meV lower. The closest fit to one threefold level has a split-off energy of 770 meV. That doesn't count as a value, since without the coupling another level lies 374 meV lower, and the coupling here may be strong enough to mingle the two.", "Without the coupling, the conduction edge isn't a threefold level that lies clear of the other bands, so it gets no split-off energy.", "Spins at the valence edge: the band's two branches lie within 1 meV of each other. Near Γ they part by 2αk, with a linear coefficient α of 0.07 eV Å roughly along [3 −2 1] and next to nothing across it. The spins keep mostly to one axis, along [2 2 −3]. Their component along it makes up 100% of their squared length, with each direction of k weighted by its splitting squared. Rashba's pattern makes up 51% of the spins' squared length, with the same weights.", "Spins at the conduction edge: the band's two branches lie within 1 meV of each other. Near Γ they have no splitting that is linear in k, or one with a coefficient under 0.05 eV Å."]}, "run_times": {"this_property": ["r²SCAN+SOC single point with band energies (13 atoms, 48 k-points, with a search for the band edges over many further k-points): 3.7 min on 16 vCPUs (Intel Xeon)."]}}